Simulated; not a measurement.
{"series": "Gases splitting across Ta–N in amorphous Ta₃N₅", "what_changes": "the gas", "about": "These values are gathered from the members' own records, and the series may have further members that aren't given here. A pair of members is compared in the methods that have both. The methods disagree on it if two put it in opposite orders, each by more than any stated margin, and it's otherwise too close to tell if one is within that margin. Signs are counted likewise. A percentage is null where the mean size is within the margin. Agreement between methods doesn't show that they're right.", "quantities": [{"quantity": "the lowest top over the free gas, in eV", "methods_and_checks": ["Plane-wave PAW DFT in VASP 6.6.1, at Γ, in periodic amorphous cells with no surface, which a learned potential quenched or annealed and DFT relaxed. The learned potential PET-MAD searched the bonds, and r²SCAN+rVV10 repeated a few. The other methods are single points at its structures. A molecule H–Y splits across a bond M–X, to give M–Y and X–H. It reacts, with no second one to help it, and energies have no zero-point term. A top is a path's highest saddle, and its barrier counts from the lowest minimum found before it, inside the film. A lowest value is among the few bonds that DFT repeated, and a typical one is a mean over about three near the potential's median. Energies over the free gas include the strain of making room in a cell of fixed volume, which a surface would spare, and which can outweigh the bonds' own energies in a dense film or for a large molecule. At a metal, Y usually ends among several cations, of which M is only one and needn't be the nearest, so a film's different bonds can give much the same products. In a silicate X may have no second Si, so that the reaction there cuts no bridge between two Si. These reactions missed our thin check against measurements: the lowest energies of reaction were about 1.1 eV (530%) too low, the measured ones lay between our lowest and typical ones, and one of three orders was wrong. In small molecules all four functionals put such tops about 0.2 eV (15%) under CCSD(T)'s, so their agreement doesn't bound the error. A typical value is also unsure by about 0.2 eV (11 to 27%), from the choice of bonds. In films with a metal, a harder search moved values by up to 0.4 eV (about half their size), and a large molecule's typical ones by far more."], "members": [{"member": "H₂", "note": "M and X stay bonded.", "r²SCAN+rVV10": 0.71, "r²SCAN": 0.84, "rev-vdW-DF2": 0.78, "PBE0-D3(BJ)": 0.55}, {"member": "NH₃", "note": "Of the 5 bonds studied, the molecule splits at another bond first at 1. M and X stay bonded.", "r²SCAN+rVV10": 0.38, "r²SCAN": 0.73, "rev-vdW-DF2": 0.54, "PBE0-D3(BJ)": 0.17}, {"member": "H₂O", "note": "Of the 5 bonds studied, the molecule falls apart with no barrier once it's put there at 1 and splits at another bond first at 1. The lowest start with no barrier lies about 0.2 eV under the free gas, in r²SCAN+rVV10. By the potential, the molecule splits at another bond first at 4 of 24 random bonds, so it may have easier ways to react. M and X stay bonded.", "r²SCAN+rVV10": -0.44, "r²SCAN": -0.14, "rev-vdW-DF2": -0.23, "PBE0-D3(BJ)": -0.38}, {"member": "CH₃OH", "note": "Of the 6 bonds studied, the molecule splits at another bond first at 3 and falls apart with no barrier once it's put there at 1. The lowest start with no barrier lies about 1.3 eV over the free gas, in r²SCAN+rVV10. By the potential, the molecule splits at another bond first at 9 of 24 random bonds, so it may have easier ways to react. M and X stay bonded.", "r²SCAN+rVV10": 1.06, "r²SCAN": 1.65, "rev-vdW-DF2": 1.31, "PBE0-D3(BJ)": 0.86}, {"member": "HF", "note": "Of the 7 bonds studied, the molecule falls apart with no barrier once it's put there at 2, splits at another bond first at 4 and falls apart from a start with the bond already open at 1. The lowest start from which it falls apart lies about 0.1 eV under the free gas, in r²SCAN+rVV10. By the potential, the molecule splits at another bond first at 15 of 24 random bonds, so it may have easier ways to react."}, {"member": "H₂S", "note": "None is given, as at a bond that DFT didn't try or didn't finish the potential puts the path 0.6 eV or more under DFT's lowest. Of the 4 bonds studied, the molecule falls apart with no barrier once it's put there at 2 and falls apart from a start with the bond already open at 1. The lowest start from which it falls apart lies about 1.9 eV over the free gas, in r²SCAN+rVV10."}, {"member": "HCl", "note": "Of the 8 bonds studied, the molecule splits at another bond first at 5 and falls apart with no barrier once it's put there at 3. The lowest start with no barrier lies about 1.1 eV over the free gas, in r²SCAN+rVV10. By the potential, the molecule splits at another bond first at 8 of 24 random bonds, so it may have easier ways to react."}, {"member": "HBr", "note": "Of the 8 bonds studied, the molecule splits at another bond first at 3 and falls apart with no barrier once it's put there at 4. The lowest start with no barrier lies about 2.0 eV over the free gas, in r²SCAN+rVV10."}], "agreement": {"margin": 0.1, "all methods": {"on_each_member's_sign": {"agree": 4, "disagree": 0}, "on_each_pair's_order": {"agree": 6, "disagree": 0}}, "r²SCAN against r²SCAN+rVV10": {"on_each_member's_sign": {"agree": 4, "disagree": 0}, "on_each_pair's_order": {"agree": 6, "disagree": 0}, "mean_difference": 0.342, "mean_absolute_difference_as_percent_of_the_mean_size": 52.9, "mean_absolute_difference_in_changes_between_members_as_percent_of_their_mean_size": 29.6}, "rev-vdW-DF2 against r²SCAN+rVV10": {"on_each_member's_sign": {"agree": 4, "disagree": 0}, "on_each_pair's_order": {"agree": 6, "disagree": 0}, "mean_difference": 0.173, "mean_absolute_difference_as_percent_of_the_mean_size": 26.6, "mean_absolute_difference_in_changes_between_members_as_percent_of_their_mean_size": 12.2}, "PBE0-D3(BJ) against r²SCAN+rVV10": {"on_each_member's_sign": {"agree": 4, "disagree": 0}, "on_each_pair's_order": {"agree": 6, "disagree": 0}, "mean_difference": -0.128, "mean_absolute_difference_as_percent_of_the_mean_size": 24.3, "mean_absolute_difference_in_changes_between_members_as_percent_of_their_mean_size": 17.6}}}, {"quantity": "the barrier at the bond with the lowest top, in eV", "methods_and_checks": ["Plane-wave PAW DFT in VASP 6.6.1, at Γ, in periodic amorphous cells with no surface, which a learned potential quenched or annealed and DFT relaxed. The learned potential PET-MAD searched the bonds, and r²SCAN+rVV10 repeated a few. The other methods are single points at its structures. A molecule H–Y splits across a bond M–X, to give M–Y and X–H. It reacts, with no second one to help it, and energies have no zero-point term. A top is a path's highest saddle, and its barrier counts from the lowest minimum found before it, inside the film. A lowest value is among the few bonds that DFT repeated, and a typical one is a mean over about three near the potential's median. Energies over the free gas include the strain of making room in a cell of fixed volume, which a surface would spare, and which can outweigh the bonds' own energies in a dense film or for a large molecule. At a metal, Y usually ends among several cations, of which M is only one and needn't be the nearest, so a film's different bonds can give much the same products. In a silicate X may have no second Si, so that the reaction there cuts no bridge between two Si. These reactions missed our thin check against measurements: the lowest energies of reaction were about 1.1 eV (530%) too low, the measured ones lay between our lowest and typical ones, and one of three orders was wrong. In small molecules all four functionals put such tops about 0.2 eV (15%) under CCSD(T)'s, so their agreement doesn't bound the error. A typical value is also unsure by about 0.2 eV (11 to 27%), from the choice of bonds. In films with a metal, a harder search moved values by up to 0.4 eV (about half their size), and a large molecule's typical ones by far more."], "members": [{"member": "H₂", "note": "M and X stay bonded.", "r²SCAN+rVV10": 0.24, "r²SCAN": 0.25, "rev-vdW-DF2": 0.21, "PBE0-D3(BJ)": 0.29}, {"member": "NH₃", "note": "Of the 5 bonds studied, the molecule splits at another bond first at 1. M and X stay bonded.", "r²SCAN+rVV10": 0.53, "r²SCAN": 0.52, "rev-vdW-DF2": 0.54, "PBE0-D3(BJ)": 0.57}, {"member": "H₂O", "note": "Of the 5 bonds studied, the molecule falls apart with no barrier once it's put there at 1 and splits at another bond first at 1. By the potential, the molecule splits at another bond first at 4 of 24 random bonds, so it may have easier ways to react. M and X stay bonded.", "r²SCAN+rVV10": 0.05, "r²SCAN": 0.05, "rev-vdW-DF2": 0.05, "PBE0-D3(BJ)": 0.12}, {"member": "CH₃OH", "note": "Of the 6 bonds studied, the molecule splits at another bond first at 3 and falls apart with no barrier once it's put there at 1. By the potential, the molecule splits at another bond first at 9 of 24 random bonds, so it may have easier ways to react. M and X stay bonded.", "r²SCAN+rVV10": 0.53, "r²SCAN": 0.52, "rev-vdW-DF2": 0.57, "PBE0-D3(BJ)": 0.59}, {"member": "HF", "note": "Of the 7 bonds studied, the molecule falls apart with no barrier once it's put there at 2, splits at another bond first at 4 and falls apart from a start with the bond already open at 1. By the potential, the molecule splits at another bond first at 15 of 24 random bonds, so it may have easier ways to react."}, {"member": "H₂S", "note": "None is given, as at a bond that DFT didn't try or didn't finish the potential puts the path 0.6 eV or more under DFT's lowest. Of the 4 bonds studied, the molecule falls apart with no barrier once it's put there at 2 and falls apart from a start with the bond already open at 1. The lowest start from which it falls apart lies about 1.9 eV over the free gas, in r²SCAN+rVV10."}, {"member": "HCl", "note": "Of the 8 bonds studied, the molecule splits at another bond first at 5 and falls apart with no barrier once it's put there at 3. By the potential, the molecule splits at another bond first at 8 of 24 random bonds, so it may have easier ways to react."}, {"member": "HBr", "note": "Of the 8 bonds studied, the molecule splits at another bond first at 3 and falls apart with no barrier once it's put there at 4."}], "agreement": {"margin": 0.1, "all methods": {"on_each_member's_sign": {"agree": 3, "disagree": 0, "too_close_to_tell": 1}, "on_each_pair's_order": {"agree": 5, "disagree": 0, "too_close_to_tell": 1}}, "r²SCAN against r²SCAN+rVV10": {"on_each_member's_sign": {"agree": 3, "disagree": 0, "too_close_to_tell": 1}, "on_each_pair's_order": {"agree": 5, "disagree": 0, "too_close_to_tell": 1}, "mean_difference": -0.0025, "mean_absolute_difference_as_percent_of_the_mean_size": 2.2, "mean_absolute_difference_in_changes_between_members_as_percent_of_their_mean_size": 4.0}, "rev-vdW-DF2 against r²SCAN+rVV10": {"on_each_member's_sign": {"agree": 3, "disagree": 0, "too_close_to_tell": 1}, "on_each_pair's_order": {"agree": 5, "disagree": 0, "too_close_to_tell": 1}, "mean_difference": 0.005, "mean_absolute_difference_as_percent_of_the_mean_size": 5.9, "mean_absolute_difference_in_changes_between_members_as_percent_of_their_mean_size": 12.7}, "PBE0-D3(BJ) against r²SCAN+rVV10": {"on_each_member's_sign": {"agree": 3, "disagree": 0, "too_close_to_tell": 1}, "on_each_pair's_order": {"agree": 5, "disagree": 0, "too_close_to_tell": 1}, "mean_difference": 0.055, "mean_absolute_difference_as_percent_of_the_mean_size": 16.3, "mean_absolute_difference_in_changes_between_members_as_percent_of_their_mean_size": 5.8}}}, {"quantity": "the lowest energy of reaction, in eV", "methods_and_checks": ["Plane-wave PAW DFT in VASP 6.6.1, at Γ, in periodic amorphous cells with no surface, which a learned potential quenched or annealed and DFT relaxed. The learned potential PET-MAD searched the bonds, and r²SCAN+rVV10 repeated a few. The other methods are single points at its structures. A molecule H–Y splits across a bond M–X, to give M–Y and X–H. It reacts, with no second one to help it, and energies have no zero-point term. A top is a path's highest saddle, and its barrier counts from the lowest minimum found before it, inside the film. A lowest value is among the few bonds that DFT repeated, and a typical one is a mean over about three near the potential's median. Energies over the free gas include the strain of making room in a cell of fixed volume, which a surface would spare, and which can outweigh the bonds' own energies in a dense film or for a large molecule. At a metal, Y usually ends among several cations, of which M is only one and needn't be the nearest, so a film's different bonds can give much the same products. In a silicate X may have no second Si, so that the reaction there cuts no bridge between two Si. These reactions missed our thin check against measurements: the lowest energies of reaction were about 1.1 eV (530%) too low, the measured ones lay between our lowest and typical ones, and one of three orders was wrong. In small molecules all four functionals put such tops about 0.2 eV (15%) under CCSD(T)'s, so their agreement doesn't bound the error. A typical value is also unsure by about 0.2 eV (11 to 27%), from the choice of bonds. In films with a metal, a harder search moved values by up to 0.4 eV (about half their size), and a large molecule's typical ones by far more."], "members": [{"member": "H₂", "note": "M and X stay bonded.", "r²SCAN+rVV10": -0.37, "r²SCAN": -0.23, "rev-vdW-DF2": -0.26, "PBE0-D3(BJ)": -0.61}, {"member": "NH₃", "note": "M and X stay bonded.", "r²SCAN+rVV10": -0.68, "r²SCAN": -0.29, "rev-vdW-DF2": -0.5, "PBE0-D3(BJ)": -0.94}, {"member": "H₂O", "note": "M and X stay bonded.", "r²SCAN+rVV10": -1.59, "r²SCAN": -1.29, "rev-vdW-DF2": -1.3, "PBE0-D3(BJ)": -1.5}, {"member": "CH₃OH", "note": "M and X stay bonded.", "r²SCAN+rVV10": -0.11, "r²SCAN": 0.54, "rev-vdW-DF2": -0.1, "PBE0-D3(BJ)": -0.17}, {"member": "HF", "note": "M and X stay bonded.", "r²SCAN+rVV10": -1.97, "r²SCAN": -1.75, "rev-vdW-DF2": -1.64, "PBE0-D3(BJ)": -1.86}, {"member": "H₂S", "note": "M and X stay bonded.", "r²SCAN+rVV10": -0.4, "r²SCAN": 0.13, "rev-vdW-DF2": -0.44, "PBE0-D3(BJ)": -0.75}, {"member": "HCl", "note": "M and X stay bonded.", "r²SCAN+rVV10": -1.15, "r²SCAN": -0.69, "rev-vdW-DF2": -1.08, "PBE0-D3(BJ)": -1.27}, {"member": "HBr", "note": "M and X stay bonded.", "r²SCAN+rVV10": -0.63, "r²SCAN": -0.12, "rev-vdW-DF2": -0.65, "PBE0-D3(BJ)": -0.95}], "agreement": {"margin": 0.1, "all methods": {"on_each_member's_sign": {"agree": 6, "disagree": 2}, "on_each_pair's_order": {"agree": 23, "disagree": 3, "too_close_to_tell": 2}}, "r²SCAN against r²SCAN+rVV10": {"on_each_member's_sign": {"agree": 6, "disagree": 2}, "on_each_pair's_order": {"agree": 24, "disagree": 1, "too_close_to_tell": 3}, "mean_difference": 0.4, "mean_absolute_difference_as_percent_of_the_mean_size": 46.4, "mean_absolute_difference_in_changes_between_members_as_percent_of_their_mean_size": 27.2}, "rev-vdW-DF2 against r²SCAN+rVV10": {"on_each_member's_sign": {"agree": 7, "disagree": 0, "too_close_to_tell": 1}, "on_each_pair's_order": {"agree": 25, "disagree": 0, "too_close_to_tell": 3}, "mean_difference": 0.116, "mean_absolute_difference_as_percent_of_the_mean_size": 15.2, "mean_absolute_difference_in_changes_between_members_as_percent_of_their_mean_size": 21.9}, "PBE0-D3(BJ) against r²SCAN+rVV10": {"on_each_member's_sign": {"agree": 8, "disagree": 0}, "on_each_pair's_order": {"agree": 26, "disagree": 0, "too_close_to_tell": 2}, "mean_difference": -0.144, "mean_absolute_difference_as_percent_of_the_mean_size": 22.5, "mean_absolute_difference_in_changes_between_members_as_percent_of_their_mean_size": 28.0}}}, {"quantity": "a typical top over the free gas, in eV", "methods_and_checks": ["Plane-wave PAW DFT in VASP 6.6.1, at Γ, in periodic amorphous cells with no surface, which a learned potential quenched or annealed and DFT relaxed. The learned potential PET-MAD searched the bonds, and r²SCAN+rVV10 repeated a few. The other methods are single points at its structures. A molecule H–Y splits across a bond M–X, to give M–Y and X–H. It reacts, with no second one to help it, and energies have no zero-point term. A top is a path's highest saddle, and its barrier counts from the lowest minimum found before it, inside the film. A lowest value is among the few bonds that DFT repeated, and a typical one is a mean over about three near the potential's median. Energies over the free gas include the strain of making room in a cell of fixed volume, which a surface would spare, and which can outweigh the bonds' own energies in a dense film or for a large molecule. At a metal, Y usually ends among several cations, of which M is only one and needn't be the nearest, so a film's different bonds can give much the same products. In a silicate X may have no second Si, so that the reaction there cuts no bridge between two Si. These reactions missed our thin check against measurements: the lowest energies of reaction were about 1.1 eV (530%) too low, the measured ones lay between our lowest and typical ones, and one of three orders was wrong. In small molecules all four functionals put such tops about 0.2 eV (15%) under CCSD(T)'s, so their agreement doesn't bound the error. A typical value is also unsure by about 0.2 eV (11 to 27%), from the choice of bonds. In films with a metal, a harder search moved values by up to 0.4 eV (about half their size), and a large molecule's typical ones by far more."], "members": [{"member": "H₂", "note": "It's over 3 bonds. The potential found a path of this reaction's own at only 15 of 24 random bonds. M and X stay bonded at 3 of them.", "r²SCAN+rVV10": 1.89, "r²SCAN": 2.02, "rev-vdW-DF2": 1.87, "PBE0-D3(BJ)": 1.74}, {"member": "NH₃", "note": "It's over 2 bonds. Of the 3 typical bonds studied, the molecule splits at another bond first at 1. M and X stay bonded at 2 of them.", "r²SCAN+rVV10": 2.51, "r²SCAN": 2.9, "rev-vdW-DF2": 2.46, "PBE0-D3(BJ)": 2.39}, {"member": "H₂O", "note": "Of the 3 typical bonds studied, the molecule falls apart with no barrier once it's put there at 1 and splits at another bond first at 1."}, {"member": "CH₃OH", "note": "Of the 3 typical bonds studied, the molecule splits at another bond first at 3."}, {"member": "HF", "note": "Of the 3 typical bonds studied, the molecule splits at another bond first at 2 and falls apart from a start with the bond already open at 1."}, {"member": "H₂S", "note": "Of the 2 typical bonds studied, the molecule falls apart with no barrier once it's put there at 1."}, {"member": "HCl", "note": "Of the 3 typical bonds studied, the molecule splits at another bond first at 3."}, {"member": "HBr", "note": "Of the 3 typical bonds studied, the molecule splits at another bond first at 1 and falls apart with no barrier once it's put there at 1."}], "agreement": {"margin": 0.1, "all methods": {"on_each_member's_sign": {"agree": 2, "disagree": 0}, "on_each_pair's_order": {"agree": 1, "disagree": 0}}, "r²SCAN against r²SCAN+rVV10": {"on_each_member's_sign": {"agree": 2, "disagree": 0}, "on_each_pair's_order": {"agree": 1, "disagree": 0}, "mean_difference": 0.26, "mean_absolute_difference_as_percent_of_the_mean_size": 11.8, "mean_absolute_difference_in_changes_between_members_as_percent_of_their_mean_size": 41.9}, "rev-vdW-DF2 against r²SCAN+rVV10": {"on_each_member's_sign": {"agree": 2, "disagree": 0}, "on_each_pair's_order": {"agree": 1, "disagree": 0}, "mean_difference": -0.035, "mean_absolute_difference_as_percent_of_the_mean_size": 1.6, "mean_absolute_difference_in_changes_between_members_as_percent_of_their_mean_size": 4.8}, "PBE0-D3(BJ) against r²SCAN+rVV10": {"on_each_member's_sign": {"agree": 2, "disagree": 0}, "on_each_pair's_order": {"agree": 1, "disagree": 0}, "mean_difference": -0.135, "mean_absolute_difference_as_percent_of_the_mean_size": 6.1, "mean_absolute_difference_in_changes_between_members_as_percent_of_their_mean_size": 4.8}}}, {"quantity": "a typical energy of reaction, in eV", "methods_and_checks": ["Plane-wave PAW DFT in VASP 6.6.1, at Γ, in periodic amorphous cells with no surface, which a learned potential quenched or annealed and DFT relaxed. The learned potential PET-MAD searched the bonds, and r²SCAN+rVV10 repeated a few. The other methods are single points at its structures. A molecule H–Y splits across a bond M–X, to give M–Y and X–H. It reacts, with no second one to help it, and energies have no zero-point term. A top is a path's highest saddle, and its barrier counts from the lowest minimum found before it, inside the film. A lowest value is among the few bonds that DFT repeated, and a typical one is a mean over about three near the potential's median. Energies over the free gas include the strain of making room in a cell of fixed volume, which a surface would spare, and which can outweigh the bonds' own energies in a dense film or for a large molecule. At a metal, Y usually ends among several cations, of which M is only one and needn't be the nearest, so a film's different bonds can give much the same products. In a silicate X may have no second Si, so that the reaction there cuts no bridge between two Si. These reactions missed our thin check against measurements: the lowest energies of reaction were about 1.1 eV (530%) too low, the measured ones lay between our lowest and typical ones, and one of three orders was wrong. In small molecules all four functionals put such tops about 0.2 eV (15%) under CCSD(T)'s, so their agreement doesn't bound the error. A typical value is also unsure by about 0.2 eV (11 to 27%), from the choice of bonds. In films with a metal, a harder search moved values by up to 0.4 eV (about half their size), and a large molecule's typical ones by far more."], "members": [{"member": "H₂", "note": "It's over 3 bonds. The potential found a path of this reaction's own at only 15 of 24 random bonds. M and X stay bonded at 3 of them.", "r²SCAN+rVV10": 0.8, "r²SCAN": 0.93, "rev-vdW-DF2": 0.85, "PBE0-D3(BJ)": 0.54}, {"member": "NH₃", "note": "It's over 3 bonds. M and X stay bonded at 3 of them. ", "r²SCAN+rVV10": 1.39, "r²SCAN": 1.77, "rev-vdW-DF2": 1.36, "PBE0-D3(BJ)": 1.18}, {"member": "H₂O", "note": "It's over 3 bonds. The potential found a path of this reaction's own at only 3 of 24 random bonds. M and X stay bonded at 3 of them.", "r²SCAN+rVV10": -0.85, "r²SCAN": -0.53, "rev-vdW-DF2": -0.73, "PBE0-D3(BJ)": -0.78}, {"member": "CH₃OH", "note": "It's over 3 bonds. The potential found a path of this reaction's own at only 1 of 24 random bonds. M and X stay bonded at 2 of them.", "r²SCAN+rVV10": 2.44, "r²SCAN": 3.06, "rev-vdW-DF2": 2.45, "PBE0-D3(BJ)": 2.19}, {"member": "HF", "note": "It's over 3 bonds. The potential found a path of this reaction's own at only 4 of 24 random bonds. M and X stay bonded at 2 of them. ", "r²SCAN+rVV10": -0.17, "r²SCAN": 0.05, "rev-vdW-DF2": 0.0, "PBE0-D3(BJ)": -0.02}, {"member": "H₂S", "note": "It's over 2 bonds. The potential found a path of this reaction's own at only 2 of 24 random bonds. M and X stay bonded at 2 of them. A doubt at one of them: With the gas taken from the path's start, the film relaxes to a form 0.26 eV over its first, so energies over the bare film may be too high by as much.", "r²SCAN+rVV10": 0.67, "r²SCAN": 1.18, "rev-vdW-DF2": 0.64, "PBE0-D3(BJ)": 0.24}, {"member": "HCl", "note": "It's over 3 bonds. The potential found a path of this reaction's own at only 8 of 24 random bonds. M and X stay bonded at 3 of them.", "r²SCAN+rVV10": 1.57, "r²SCAN": 1.97, "rev-vdW-DF2": 1.68, "PBE0-D3(BJ)": 1.12}, {"member": "HBr", "note": "It's over 3 bonds. The potential found a path of this reaction's own at only 11 of 24 random bonds. M and X stay bonded at 2 of them. ", "r²SCAN+rVV10": 2.23, "r²SCAN": 2.71, "rev-vdW-DF2": 2.19, "PBE0-D3(BJ)": 1.65}], "agreement": {"margin": 0.1, "all methods": {"on_each_member's_sign": {"agree": 7, "disagree": 0, "too_close_to_tell": 1}, "on_each_pair's_order": {"agree": 26, "disagree": 1, "too_close_to_tell": 1}}, "r²SCAN against r²SCAN+rVV10": {"on_each_member's_sign": {"agree": 7, "disagree": 0, "too_close_to_tell": 1}, "on_each_pair's_order": {"agree": 27, "disagree": 1}, "mean_difference": 0.383, "mean_absolute_difference_as_percent_of_the_mean_size": 30.2, "mean_absolute_difference_in_changes_between_members_as_percent_of_their_mean_size": 14.0}, "rev-vdW-DF2 against r²SCAN+rVV10": {"on_each_member's_sign": {"agree": 7, "disagree": 0, "too_close_to_tell": 1}, "on_each_pair's_order": {"agree": 28, "disagree": 0}, "mean_difference": 0.045, "mean_absolute_difference_as_percent_of_the_mean_size": 5.5, "mean_absolute_difference_in_changes_between_members_as_percent_of_their_mean_size": 7.0}, "PBE0-D3(BJ) against r²SCAN+rVV10": {"on_each_member's_sign": {"agree": 7, "disagree": 0, "too_close_to_tell": 1}, "on_each_pair's_order": {"agree": 27, "disagree": 0, "too_close_to_tell": 1}, "mean_difference": -0.245, "mean_absolute_difference_as_percent_of_the_mean_size": 23.7, "mean_absolute_difference_in_changes_between_members_as_percent_of_their_mean_size": 21.9}}}]}